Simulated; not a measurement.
{"formula": "HfPd2", "space_group": "Cmcm", "property": "Bader charges", "method": {"name": "r²SCAN, with Bader's analysis of the density", "program": "our DFT code", "known_error": "In our tests on over 100 crystals, our DFT code's and VASP's mean charges of an element differed by 0.01 e in the median, and by about 0.3 e at most, in perchlorates, where our DFT code's match a calculation with all the electrons."}, "notes": ["Sites are numbered by element in the order of the structure's list, and are given only where an element's atoms differ by 0.05 e or more.", "A Bader charge is not an oxidation state: in a salt it's usually smaller, and in an alloy it also counts how the atoms share the space.", "Our own script averages the atoms' charges, and gives any maximum of the density on a bond between two like atoms of a non-metal or metalloid to those atoms.", "Electrons between the atoms, as in an electride, count as an atom's unless the density has a maximum there.", "The values leave out spin–orbit coupling."], "values": {"mean_charges_e": {"Hf": 1.77, "Pd": -0.89}, "charges_of_unlike_sites_e": {"Pd1": -1.08, "Pd2": -0.7}, "mean_basin_volumes_Å3": {"Hf": 13.0, "Pd": 18.6}}, "structure": {"cell": {"a": 3.646, "b": 13.113, "c": 4.196}, "sites": [["Hf", "4c", 0, 0.1017, 0.25], ["Pd", "4c", 0, 0.4285, 0.25], ["Pd", "4c", 0, 0.7559, 0.25]], "relaxed_in": "r²SCAN", "starting_structure": "a calculated one from the Alexandria database"}, "ground_state": {"method": "r²SCAN", "program": "our DFT code", "energy_above_hull_meV_per_atom": 14, "magnetic_order": "none"}, "run_times": {"this_property": ["Our DFT code, r²SCAN single point with Bader charges (6 atoms, 900 k-points): 34 s on 4 vCPUs (AMD EPYC)."]}}